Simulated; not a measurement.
{"formula": "Rb2GeTe2Se", "space_group": "C2/m", "property": "Bader charges", "method": {"name": "r²SCAN+rVV10, with Bader's analysis of the density", "program": "our DFT code", "known_error": "In our tests on over 100 crystals, our DFT code's and VASP's mean charges of an element differed by 0.01 e in the median, and by about 0.3 e at most, in perchlorates, where our DFT code's match a calculation with all the electrons."}, "notes": ["Sites are numbered by element in the order of the structure's list, and are given only where an element's atoms differ by 0.05 e or more.", "A Bader charge is not an oxidation state: in a salt it's usually smaller, and in an alloy it also counts how the atoms share the space.", "Our own script averages the atoms' charges, and gives any maximum of the density on a bond between two like atoms of a non-metal or metalloid to those atoms.", "The values leave out spin–orbit coupling.", "The remaining notes are on the crystal's structure and ground state.", "The gap in r²SCAN+rVV10 is typically 20 to 30% too narrow, by our tests."], "structure": {"cell": {"a": 14.641, "b": 7.351, "c": 10.602, "beta": 125.94}, "sites": [["Rb", "4i", 0.0882, 0, 0.3553], ["Rb", "4i", 0.287, 0, 0.1657], ["Ge", "4i", 0.3868, 0, 0.8178], ["Te", "4i", 0.1938, 0, 0.7615], ["Te", "4i", 0.4009, 0, 0.5917], ["Se", "4g", 0, 0.2542, 0]], "relaxed_in": "r²SCAN+rVV10", "starting_structure": "a calculated one from the Open Quantum Materials Database"}, "values": {"mean_charges_e": {"Rb": 0.8, "Ge": 0.71, "Te": -0.76, "Se": -0.79}, "charges_of_unlike_sites_e": {"Te1": -0.79, "Te2": -0.74}, "mean_basin_volumes_Å3": {"Rb": 30.6, "Ge": 18.6, "Te": 55.5, "Se": 40.1}}, "ground_state": {"method": "r²SCAN+rVV10", "program": "our DFT code", "energy_above_hull_meV_per_atom": 15, "magnetic_order": "none"}, "notes_on_the_results": {"notes": ["The remaining notes are on the crystal's structure and ground state.", "The crystal's relaxation began in space group P-1 with 12 atoms in the primitive cell, and ended within 0.03 Å of the higher symmetry of space group C2/m."]}, "run_times": {"this_property": ["Our DFT code, r²SCAN+rVV10 single point with Bader charges (12 atoms, 90 k-points): 25 s on 16 vCPUs (Intel Xeon)."]}}